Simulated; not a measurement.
{"material": "amorphous Si₅₀Al₃₇Ca₁₃ oxide", "family": "silicate glasses and oxynitrides", "design": {"base": "Si", "second": "Al", "second_percent": 37, "third": "Ca", "third_percent": 13, "fourth": null, "fourth_percent": 0, "nitrogen": 0}, "nominal_atomic_percent": {"Al": 13.78, "Ca": 4.84, "O": 62.76, "Si": 18.62}, "method": "One cell of this glass, which learned potentials quenched from the melt and DFT then relaxed. One cell's values scatter about the glass's. Springs kept the hot anions from pairing. So fast a quench leaves more disorder than a real glass has, and the composition may really crystallise or unmix. VASP then calculated the cells in r²SCAN+rVV10 at one k-point, without spin. A cell counts as relaxed if no force is over 0.15 eV/Å. A learned potential proposes how the ions follow a strain or a field, and directions in which it slides are pinned. That can leave one cell's modulus a fifth too high. The moduli are Voigt's averages, an upper bound. Neighbours are counted within 1.32 times the cation's usual distance to its three nearest anions, and their means are over the cations. The mean bond length averages each kind of bond's median. The formation energy is from the elements' crystals and molecules, whose runs had their own cutoff and k-meshes, with no correction. The electrons' responses are plain r²SCAN's. The spectrum is of independent electrons on a finer mesh, with the empty bands raised by HSE06's shift. Tauc's line is fitted where α is 30,000 to 200,000 per cm, and no gap is given where it ends well below the cells' lowest transitions. The index is at 633 nm, from ε∞ in a finite field, with that spectrum's dispersion.", "check_against_measurements": {"summary": "Against measurements on dense films and bulk glasses of oxides and oxynitrides, this method's mean error, and its root-mean-square error in a change, were: density 1% low and 5% (45 cases); Young's modulus 18% low and 21% (29 cases); index 1% high and 3% (34 cases); dielectric constant κ 3% low and 37% (76 cases); Tauc gap 13% low and 23% (31 cases, and 1 with no value). Over amorphous materials of all sorts, they were 1% high and 2% for 50 bond lengths, and 1% high and 13% for 53 coordination numbers. No formation energy or thermal conductivity was compared.", "properties": {"density": {"bar": "met", "least_change_taken_as_resolved": "12%"}, "Young's modulus": {"bar": "missed, with an error in a change of 21% (23% among films), against a bar of 11% and 64% for predicting no change", "least_change_taken_as_resolved": "26%"}, "refractive index": {"bar": "missed, with an error in a change of 4.1% among films, against a bar of 3.5% and 19% for predicting no change", "least_change_taken_as_resolved": "7%"}, "dielectric constant κ": {"bar": "missed, with an error in a change of 37% (45% among films), against a bar of 15% and 90% for predicting no change", "least_change_taken_as_resolved": "45%"}, "Tauc gap": {"bar": "missed, with an error in a change of 23%, against a bar of 9% and 39% for predicting no change", "least_change_taken_as_resolved": "26%"}, "mean bond length": {"bar": "missed, with an error in a change of 2.7% among films, against a bar of 2% and 22% for predicting no change", "least_change_taken_as_resolved": "4%"}, "mean coordination number": {"bar": "missed, with an error in a change of 13% (15% among films), against a bar of 10% and 69% for predicting no change", "least_change_taken_as_resolved": "17%"}}}, "atoms_in_the_cell": {"Al": 14, "Ca": 5, "O": 64, "Si": 19}, "density_g_per_cm3": 2.626, "youngs_modulus_gpa": 88.264, "mean_coordination": 4.368, "mean_bond_length_angstrom": 1.832, "formation_energy_ev_per_atom": -3.107, "static_dielectric_constant": 6.431, "refractive_index": 1.569, "tauc_gap_ev": 6.413, "bulk_modulus_gpa": 58.633, "shear_modulus_gpa": 35.331, "electronic_dielectric_constant": 2.43, "hse06_gap_between_levels_at_gamma_ev": 5.582, "failures": [], "structure_from_the_learned_potential": {"cubic_cell_side_angstrom": 11.118, "positions_angstrom": {"Al": [[1.562, 1.057, 1.958], [7.683, 7.973, 9.612], [9.602, 7.853, 7.126], [5.472, 0.132, 10.328], [3.944, 3.626, 3.993], [7.169, 10.608, 2.482], [7.373, 10.327, 5.593], [9.01, 1.302, 4.367], [8.732, 7.415, 1.511], [8.046, 2.305, 6.996], [0.643, 6.422, 5.146], [4.158, 8.957, 8.472], [4.836, 3.246, 0.157], [5.546, 0.41, 7.136]], "Ca": [[3.742, 10.795, 4.552], [9.429, 10.666, 8.043], [10.908, 7.266, 10.291], [0.594, 3.004, 4.556], [2.979, 5.489, 6.685]], "O": [[3.194, 0.496, 2.211], [4.987, 10.652, 8.659], [1.75, 7.423, 6.115], [1.02, 0.428, 3.496], [10.308, 6.628, 1.311], [8.829, 7.599, 3.251], [0.795, 0.538, 0.518], [0.02, 3.075, 9.366], [1.52, 2.789, 2.275], [0.46, 0.46, 8.969], [5.296, 3.077, 9.634], [7.526, 0.365, 6.96], [5.223, 4.99, 7.815], [9.731, 1.777, 7.652], [9.225, 4.787, 9.99], [10.149, 7.158, 5.498], [1.095, 4.865, 5.69], [8.745, 2.227, 10.477], [1.326, 5.315, 1.213], [7.143, 6.42, 1.68], [8.316, 4.008, 1.843], [3.173, 3.609, 0.367], [10.586, 9.372, 3.967], [0.816, 6.793, 3.462], [8.496, 8.661, 8.256], [3.144, 4.66, 2.887], [10.522, 3.411, 0.753], [2.86, 2.71, 5.103], [7.964, 10.99, 4.031], [3.786, 0.838, 6.599], [4.576, 4.949, 5.072], [7.036, 8.887, 2.07], [0.523, 9.255, 10.346], [5.634, 10.325, 5.767], [6.682, 4.816, 3.657], [2.703, 9.288, 7.613], [8.752, 7.84, 10.94], [8.038, 0.446, 1.341], [11.042, 8.928, 7.321], [7.314, 6.309, 8.663], [6.028, 2.282, 7.301], [5.549, 11.09, 2.852], [9.641, 10.906, 10.426], [4.836, 10.105, 0.319], [8.277, 2.498, 5.31], [3.532, 3.256, 7.619], [5.826, 4.281, 1.094], [9.796, 6.314, 8.034], [3.596, 8.265, 9.995], [9.853, 2.157, 3.076], [8.533, 8.938, 5.668], [5.107, 1.49, 0.548], [1.272, 2.081, 7.088], [4.785, 7.66, 1.292], [1.485, 10.05, 5.499], [10.612, 4.619, 3.043], [6.648, 6.26, 6.024], [8.144, 3.987, 7.704], [6.118, 8.29, 10.155], [5.049, 7.597, 7.647], [5.626, 7.18, 3.763], [4.781, 2.421, 3.054], [7.154, 0.282, 9.979], [10.328, 0.503, 5.296]], "Si": [[9.898, 3.349, 10.398], [0.197, 10.786, 10.445], [5.117, 3.381, 8.105], [6.947, 4.779, 2.061], [0.265, 10.651, 4.56], [8.381, 0.696, 10.921], [6.051, 6.362, 7.547], [8.68, 5.235, 8.507], [4.669, 1.104, 2.114], [2.323, 4.077, 1.635], [9.792, 3.482, 2.192], [0.105, 1.886, 8.251], [5.888, 5.813, 4.648], [0.247, 5.904, 2.28], [1.455, 8.913, 6.723], [4.78, 8.553, 11.03], [6.062, 7.609, 2.26], [2.858, 2.139, 6.631], [9.5, 8.293, 4.478]]}}, "structure_relaxed_by_dft": {"cubic_cell_side_angstrom": 11.053, "positions_angstrom": {"Al": [[1.56, 1.087, 1.961], [7.616, 7.935, 9.574], [9.514, 7.816, 7.081], [5.421, 0.15, 10.266], [3.957, 3.619, 3.965], [7.146, 10.538, 2.47], [7.315, 10.227, 5.564], [8.942, 1.299, 4.331], [8.662, 7.395, 1.507], [7.969, 2.298, 6.93], [0.671, 6.382, 5.141], [4.117, 8.919, 8.414], [4.811, 3.191, 0.127], [5.495, 0.391, 7.061]], "Ca": [[3.696, 10.6, 4.516], [9.327, 10.611, 8.031], [10.86, 7.243, 10.252], [0.573, 2.995, 4.562], [2.962, 5.465, 6.723]], "O": [[3.179, 0.519, 2.255], [4.952, 10.597, 8.6], [1.738, 7.377, 6.154], [0.969, 0.419, 3.452], [10.276, 6.665, 1.335], [8.731, 7.455, 3.263], [0.83, 0.592, 0.495], [0.036, 3.084, 9.271], [1.548, 2.817, 2.291], [0.448, 0.462, 8.898], [5.263, 2.936, 9.545], [7.459, 0.354, 6.903], [5.188, 4.955, 7.811], [9.643, 1.779, 7.591], [9.174, 4.776, 9.95], [10.117, 7.106, 5.477], [1.114, 4.827, 5.688], [8.712, 2.214, 10.402], [1.351, 5.322, 1.201], [7.072, 6.385, 1.634], [8.294, 4.016, 1.823], [3.151, 3.58, 0.309], [10.473, 9.299, 3.887], [0.893, 6.778, 3.469], [8.389, 8.615, 8.197], [3.257, 4.665, 2.8], [10.502, 3.399, 0.745], [2.84, 2.709, 5.029], [7.913, 10.908, 4.019], [3.757, 0.813, 6.507], [4.547, 4.937, 5.077], [7.044, 8.823, 2.025], [0.585, 9.21, 10.299], [5.58, 10.195, 5.733], [6.613, 4.79, 3.613], [2.67, 9.31, 7.576], [8.72, 7.805, 10.869], [8.003, 0.487, 1.366], [10.946, 8.894, 7.313], [7.259, 6.271, 8.651], [5.981, 2.268, 7.183], [5.513, 10.955, 2.837], [9.606, 10.827, 10.403], [4.711, 10.056, 0.278], [8.211, 2.511, 5.249], [3.498, 3.221, 7.555], [5.817, 4.24, 1.016], [9.73, 6.277, 7.979], [3.551, 8.157, 9.908], [9.815, 2.153, 3.059], [8.473, 8.847, 5.641], [5.098, 1.466, 0.574], [1.244, 2.049, 6.985], [4.701, 7.652, 1.338], [1.438, 9.954, 5.439], [10.576, 4.631, 3.036], [6.643, 6.211, 6.011], [8.061, 3.959, 7.675], [6.067, 8.221, 10.161], [5.005, 7.56, 7.599], [5.615, 7.173, 3.765], [4.839, 2.405, 3.071], [7.118, 0.244, 9.942], [10.232, 0.478, 5.277]], "Si": [[9.863, 3.339, 10.332], [0.23, 10.736, 10.386], [5.085, 3.336, 8.034], [6.901, 4.748, 2.018], [0.221, 10.569, 4.509], [8.345, 0.692, 10.871], [6.013, 6.327, 7.521], [8.614, 5.206, 8.468], [4.667, 1.09, 2.144], [2.354, 4.081, 1.606], [9.765, 3.486, 2.181], [0.091, 1.879, 8.164], [5.86, 5.79, 4.635], [0.286, 5.919, 2.28], [1.421, 8.879, 6.717], [4.695, 8.492, 10.975], [6.022, 7.573, 2.242], [2.833, 2.117, 6.542], [9.429, 8.199, 4.443]]}}, "run_times": ["melt and quench on the learned potential PET-MAD-S 1.6 (with VASP's single points, to correct its pressure), 6 runs (102 atoms): 2,976 to 5,882 s each on 4 vCPUs (AMD EPYC, Intel Xeon).", "r²SCAN+rVV10 relaxation in VASP, 6 runs (102 atoms): 381 to 590 s each on 16 vCPUs (AMD EPYC).", "r²SCAN response to a field in VASP, 4 runs (102 atoms): 789 to 1,670 s each on 16 vCPUs (AMD EPYC, Intel Xeon).", "r²SCAN+rVV10 force constants in VASP, 4 runs (102 atoms): 416 to 805 s each on 16 vCPUs (AMD EPYC, Intel Xeon).", "r²SCAN+rVV10 elastic constants in VASP, 6 runs (102 atoms): 667 to 1,109 s each on 16 vCPUs (AMD EPYC, Intel Xeon).", "HSE06 levels in VASP, 4 runs (102 atoms): 122 to 230 s each on 16 vCPUs (AMD EPYC, Intel Xeon).", "r²SCAN optical spectrum in VASP, 4 runs (102 atoms): 314 to 631 s each on 16 vCPUs (AMD EPYC, Intel Xeon).", "r²SCAN response to a field in VASP (again, by damped steps, as the Born charges had missed their sum rule) (102 atoms): 2,057 s on 16 vCPUs (AMD EPYC)."]}